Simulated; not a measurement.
{"formula": "Ir2Ga9", "space_group": "Pc", "property": "optical response and colour of a metal", "method": {"name": "r²SCAN", "program": "dft", "known_error": "In our tests on 21 metals, its reflectance near 633 nm missed the measured one by 4 percentage points in the median, but by 19 to 28 in copper, TiN and AuAl₂, and in an earlier test by 38 in VN."}, "notes": ["The spectrum is that of independent particles, without local fields or spin–orbit coupling. The free electrons' damping isn't calculated, but taken as 0.1 eV. The transitions between bands are smeared by 0.1 eV, and their lifetimes, which would smooth peaks and dips, are left out.", "A reflectance is a flat surface's at normal incidence, and the colour is that of its mirror reflection in daylight. They and ε are means over polarisations. The film is free-standing and has that mean ε, and the sunlight is AM1.5G. The sphere is far smaller than the wavelength, and a value for a range is a mean over photon energy.", "The lowest plasmon is taken as the first energy at which ε₁ rises through zero with an ε₂ under 2, or under 5 if that zero is sharp. The strongest peak of energy loss can lie far higher. Over 8 eV ε₁ often grazes zero, so the plasmon can be many eV wide, and another zero could have counted. Its energy hasn't been tested against measurement."], "structure": {"cell": {"a": 6.441, "b": 6.397, "c": 8.766, "beta": 93.6}, "sites": [["Ir", "2a", 0, 0.1157, 0], ["Ir", "2a", 0.482, 0.3791, 0.3361], ["Ga", "2a", 0.1462, 0.441, 0.1553], ["Ga", "2a", 0.1439, 0.2484, 0.4381], ["Ga", "2a", 0.3425, 0.2515, 0.8881], ["Ga", "2a", 0.3624, 0.9393, 0.6683], ["Ga", "2a", 0.551, 0.3734, 0.6226], ["Ga", "2a", 0.6304, 0.9729, 0.9621], ["Ga", "2a", 0.8041, 0.2252, 0.2279], ["Ga", "2a", 0.8244, 0.437, 0.8979], ["Ga", "2a", 0.9729, 0.1681, 0.7038]], "relaxed_in": "r²SCAN", "starting_structure": "a measured one from the Crystallography Open Database"}, "values": {"unscreened_plasma_energy_of_free_electrons_eV": 2.8, "least_unscreened_plasma_energy_over_polarisations_eV": 2.27, "polarisation_of_plasmon_and_onset": "in the direction in which the crystal conducts best", "lowest_plasmon_eV": 15.28, "interband_onset_eV": null, "reflectance_percent": {"450 nm": 58, "550 nm": 56, "633 nm": 56, "650 nm": 56}, "permittivity_at_633_nm": {"ε1": 10, "ε2": 29}, "interband_ε2": {"0.5 eV": 43, "0.75 eV": 35, "1 eV": 30, "1.25 eV": 29, "1.5 eV": 30, "2 eV": 29, "3 eV": 26, "5 eV": 11}, "colour_CIELAB": {"L*": 80, "a*": 1, "b*": -2, "C*": 2}, "sunlight_absorbed_by_an_opaque_piece_percent": 43, "daylight_through_a_10_nm_film_percent": 15, "width_of_hyperbolic_range_eV": 0.0, "absorption_of_a_small_sphere_in_water_um2_per_um3": {"400 to 700 nm": 8.4, "700 to 1350 nm": 3.4}, "mean_interband_ε2_from_800_to_2500_nm": 32}, "ground_state": {"method": "r²SCAN", "program": "dft", "energy_above_hull_meV_per_atom": 0, "magnetic_order": "none"}, "notes_on_the_results": {"notes": ["The free electrons' plasma energy is 2.80 eV (3.2 nearly perpendicular to the bc plane, 2.8 at 6° from c and 2.3 along b). The plasmon is given for light polarised in the direction in which the crystal conducts best. That polarisation's ε₁ first rises through zero at 0.76 eV, but with an ε₂ of 33 that is too damped to count as a plasmon. The lowest zero that is sharp, or has little loss, is the plasmon at 15.28 eV.", "For light polarised in the direction in which the crystal conducts best, the ε₂ of the transitions between bands is already over 1 at 0.3 eV, the lowest energy that is looked at, so no onset is given. A clear window, in which it stays under 1 just above the plasmon, is looked for only where the plasmon lies under 5 eV.", "At 633 nm, depending on the polarisation, the reflectance runs from 54 to 59%, a contrast of 5 points.", "The absorption of a small sphere of it in water has no strong, clear peak between 0.5 and 5 eV, but rises to 46 μm² per μm³ by 5 eV. The sphere's plasmon needs ε₁ near −3.5 and a small ε₂.", "From 0.42 eV to 0.78 eV, ε₁ is negative for one polarisation and positive for another, and that is the widest of several such stretches. But to count as hyperbolic it has to be larger in size than ε₂ in both, and no such range is 0.05 eV wide. Within that stretch it comes nearest at 0.52 eV, where ε is −16 + 54i at 21° from a and 10 + 35i along b."]}, "run_times": {"this_property": ["r²SCAN single point with independent-particle optics (22 atoms, 168 k-points, 128 empty bands): 2.3 h on 16 vCPUs (AMD EPYC)."]}}